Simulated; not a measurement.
{"formula": "TeSe5", "space_group": "C2", "property": "Bader charges", "method": {"name": "r²SCAN+rVV10, with Bader's analysis of the density", "program": "our DFT code", "known_error": "In our tests on over 100 crystals, our DFT code's and VASP's mean charges of an element differed by 0.01 e in the median, and by about 0.3 e at most, in perchlorates, where our DFT code's match a calculation with all the electrons."}, "notes": ["Sites are numbered by element in the order of the structure's list, and are given only where an element's atoms differ by 0.05 e or more.", "A Bader charge is not an oxidation state: in a salt it's usually smaller, and in an alloy it also counts how the atoms share the space.", "Our own script averages the atoms' charges, and gives any maximum of the density on a bond between two like atoms of a non-metal or metalloid to those atoms.", "The values leave out spin–orbit coupling.", "The remaining notes are on the crystal's structure and ground state.", "Without spin–orbit coupling, a narrow gap in r²SCAN+rVV10 of a compound of Sb, Te, Hg or Tl can be too wide as well as too narrow."], "values": {"mean_charges_e": {"Te": 0.37, "Se": -0.07}, "charges_of_unlike_sites_e": {"Se1": 0.01, "Se2": -0.01, "Se3": -0.18}, "mean_basin_volumes_Å3": {"Te": 31.5, "Se": 27.2}}, "structure": {"cell": {"a": 7.542, "b": 4.278, "c": 10.382, "beta": 90.66}, "sites": [["Te", "2a", 0, 0, 0], ["Se", "2b", 0, 0.9516, 0.5], ["Se", "4c", 0.1146, 0.6126, 0.3391], ["Se", "4c", 0.1149, 0.6164, 0.824]], "relaxed_in": "r²SCAN+rVV10", "starting_structure": "a calculated one, made by putting other elements into a structure from the Materials Project or the Crystallography Open Database and relaxing it with the learned potential PET-OMat"}, "ground_state": {"method": "r²SCAN+rVV10", "program": "our DFT code", "energy_above_hull_meV_per_atom": 1, "magnetic_order": "none"}, "notes_on_the_results": {"notes": ["The remaining notes are on the crystal's structure and ground state.", "The crystal's relaxation began in space group P1 with 6 atoms in the primitive cell, and ended within 0.03 Å of the higher symmetry of space group C2."]}, "run_times": {"this_property": ["Our DFT code, r²SCAN+rVV10 single point with Bader charges (6 atoms, 252 k-points): 14 s on 16 vCPUs (AMD EPYC)."]}}